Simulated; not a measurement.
{"formula": "Y4CTe2Se", "space_group": "P2/m", "property": "orbital make-up of the electronic states", "method": {"name": "r²SCAN, with Löwdin's projections of the states", "program": "our DFT code", "known_error": "In our tests on 61 crystals, our DFT code and VASP agreed within 0.05 eV on a centre and 1 point on a share nine times in ten, but another choice of orbitals often changes a share by 10 to 60% of itself, and typically moves a centre by 0.1 eV, or by 0.3 for an early metal's d and 0.7 for a metal's p."}, "notes": ["Our DFT code projects the states on free atoms' orbitals, made orthogonal by Löwdin's method, and our own script averages over energy, so counts and shares are approximate.", "A shell's centre is the mean energy of the middle 80% of its filled states, over all its element's atoms, and its marks are the means around their 10% and 90% points. Its count includes its share of the bonds, so a formally empty shell has one too.", "Energies are from the Fermi level, and states are counted down to −17 eV. A shell may have gaps between its marks, so its centre is a mean and needn't be a level. Weight in a distant band can pull a mark far out, and the centre too.", "Densities of states are of both spins, and are converged to about 5%, except beside narrow peaks and in dips. Those at the Fermi level are averaged over about 0.1 eV, so beside a steep edge they take in its tail.", "The rest of the states lies in shells that aren't named, such as most elements' outer s, or in no orbital, as between the atoms. Most metals' empty p shells aren't projected on, so their neighbours' counts and shares take in part of that weight.", "The d shell of Y is wide enough to take in part of the neighbours' states, so its weight in the filled states and at the Fermi level can be too high.", "These states are calculated without spin–orbit coupling, which would split Se 4p and Te 5p."], "structure": {"cell": {"a": 7.086, "b": 4.004, "c": 7.328, "beta": 108.3}, "sites": [["Y", "2m", 0.2282, 0, 0.7975], ["Y", "2n", 0.204, 0.5, 0.1954], ["C", "1a", 0, 0, 0], ["Te", "1f", 0, 0.5, 0.5], ["Te", "1g", 0.5, 0, 0.5], ["Se", "1e", 0.5, 0.5, 0]], "relaxed_in": "r²SCAN", "starting_structure": "a calculated one from the Alexandria database"}, "values": {"filled_shells": {"Y 4d": {"electrons_per_atom": 2.0, "centre_eV": null, "lower_mark_eV": null, "upper_mark_eV": -0.3}, "C 2p": {"electrons_per_atom": 3.4, "centre_eV": -2.29, "lower_mark_eV": -3.0, "upper_mark_eV": -1.9}, "Te 5s": {"electrons_per_atom": 1.6, "centre_eV": -12.07, "lower_mark_eV": -12.8, "upper_mark_eV": -11.1}, "Te 5p": {"electrons_per_atom": 4.6, "centre_eV": -3.65, "lower_mark_eV": -5.2, "upper_mark_eV": -2.0}, "Se 4p": {"electrons_per_atom": 4.6, "centre_eV": -4.96, "lower_mark_eV": -5.8, "upper_mark_eV": -3.6}}, "states_at_the_fermi_level_per_eV_per_atom": 0.34, "mean_states_per_eV_per_atom_in_ranges_from_the_fermi_level": {"−1.5 to 0 eV": 0.19, "−0.3 to 0 eV": 0.38, "0 to 0.3 eV": 0.25, "0 to 1.5 eV": 0.42}, "shares_at_the_fermi_level_percent": {"Y 4d": 84, "Te 5p": 6, "C 2p": 3, "Se 4p": 2, "the rest": 5}, "states_at_the_fermi_level_per_eV_per_atom_of_its_element": {"Y 4d": 0.56, "C 2p": 0.069, "Te 5s": 0.004, "Te 5p": 0.086, "Se 4p": 0.047}}, "ground_state": {"method": "r²SCAN", "program": "our DFT code", "energy_above_hull_meV_per_atom": 14, "magnetic_order": "none"}, "notes_on_the_results": {"notes": ["Part of Y 4d lies far down, among the s bands, which pull its lower mark down to −9.2 eV, and can pull its centre too, which comes out at −3.27 eV, so neither is given as a value.", "Within 1.5 eV of the Fermi level the density of states, per eV and atom and averaged over about 0.1 eV, is highest (0.83) at the upper end of that range. Within 1.5 eV of the Fermi level it is lowest (0.032) at −1.10 eV."]}, "run_times": {"this_property": ["Our DFT code, r²SCAN single point with density of states (8 atoms, 270 k-points, 1,600-point k-mesh for the density of states): 37 s on 16 vCPUs (AMD EPYC)."]}}